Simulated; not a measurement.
{"formula": "Bi6Ti3WO18", "space_group": "P1", "property": "band gap under pressure", "method": {"name": "r²SCAN, from cells of slightly less and more volume with the shape and atoms relaxed, at 0 K", "program": "dft", "known_error": "In our tests of r²SCAN on nine mostly stiff crystals without moments, the gap's dE/d ln V was on average 1.0 eV from the measured one and its dE/dP 7 meV per GPa, though a soft crystal's error per GPa can be many times that."}, "notes": ["The slopes leave out spin–orbit coupling, which can change them."], "values": {"gap_slope_with_pressure_meV_per_GPa": -79.9, "gap_slope_with_log_volume_eV": 5.75, "least_direct_gap_slope_with_log_volume_eV": 4.58, "hydrostatic_bulk_modulus_GPa": 72.0}, "structure": {"cell": {"a": 5.373, "b": 5.421, "c": 12.895, "alpha": 89.83, "beta": 78.21, "gamma": 90}, "sites": [["Bi", "1a", 0, 0, 0], ["Bi", "1a", 0.0567, 0.4991, 0.7978], ["Bi", "1a", 0.3122, 0.501, 0.387], ["Bi", "1a", 0.4601, 0.4882, 1.0023], ["Bi", "1a", 0.5986, -0.0168, 0.7968], ["Bi", "1a", 0.7931, 0.9954, 0.3849], ["Ti", "1a", 0.3756, 0.0513, 0.2213], ["Ti", "1a", 0.705, 0.5384, 0.5743], ["Ti", "1a", 0.8837, 0.5477, 0.222], ["W", "1a", 0.2075, 0.0495, 0.575], ["O", "1a", 0.0083, 0.8006, 0.5386], ["O", "1a", 0.0698, 0.0593, 0.7163], ["O", "1a", 0.0792, 0.287, 0.267], ["O", "1a", 0.1332, 0.7889, 0.2675], ["O", "1a", 0.2731, 0.2633, 0.9012], ["O", "1a", 0.2907, 0.7648, 0.9002], ["O", "1a", 0.3545, 0.0924, 0.4117], ["O", "1a", 0.3978, 0.0603, 0.0836], ["O", "1a", 0.4063, 0.3552, 0.5812], ["O", "1a", 0.4865, 0.8639, 0.5806], ["O", "1a", 0.5734, 0.3615, 0.239], ["O", "1a", 0.6662, 0.8619, 0.2383], ["O", "1a", 0.699, 0.5808, 0.7154], ["O", "1a", 0.7143, 0.5926, 0.411], ["O", "1a", 0.7762, 0.2651, 0.8999], ["O", "1a", 0.7934, 0.7679, 0.9001], ["O", "1a", 0.946, 0.2905, 0.5419], ["O", "1a", 0.9983, 0.5491, 0.0844]], "relaxed_in": "r²SCAN", "starting_structure": "a calculated one from the Materials Project"}, "ground_state": {"method": "r²SCAN", "program": "dft", "energy_above_hull_meV_per_atom": 0, "band_gap_eV": 2.72, "band_gap_with_spin_orbit_eV": 2.69, "magnetic_order": "none"}, "notes_on_the_results": {"notes": ["With 2% less and more volume (steps of 0.02 in ln V), and the shape and atoms relaxed, the pressure changes by +1.55 and −1.33 GPa, which is a bulk modulus of 72.0 GPa. Each 1% of volume changes a by 0.24%, b by 0.34% and c by 0.41%, and the angles too.", "The r²SCAN gap changes by −114 meV when squeezed and by +116 meV when stretched, so dE/d ln V is 5.75 eV and dE/dP is −79.9 meV per GPa.", "The least direct gap changes by −89 meV when squeezed and by +95 meV when stretched, so its dE/d ln V is 4.58 eV and its dE/dP is −63.6 meV per GPa.", "The remaining notes are on the crystal's structure and ground state.", "Without spin–orbit coupling, a wide gap in r²SCAN of an oxide of Bi is typically within about 10% of the measured edge of absorption."]}, "run_times": {"this_property": ["r²SCAN relaxation in a fixed cell, 9 runs (28 atoms, 112 k-points): from 93 s (4 steps) to 3.8 min (10 steps) on 16 vCPUs (AMD EPYC), summing to 25 min.", "r²SCAN single point with band energies, 3 runs (28 atoms, bands at 58 k-points): from 22 s (30 k-points) to 25 s (32 k-points) on 16 vCPUs (AMD EPYC), summing to 71 s.", "Together these used 7.0 vCPU-hours."]}}